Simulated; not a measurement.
{"formula": "C8H7NS", "space_group": "P2_1", "property": "Bader charges", "method": {"name": "r²SCAN+rVV10, with Bader's analysis of the density", "program": "our DFT code", "known_error": "In our tests on over 100 crystals, our DFT code's and VASP's mean charges of an element differed by 0.01 e in the median, and by about 0.3 e at most, in perchlorates, where our DFT code's match a calculation with all the electrons."}, "notes": ["Sites are numbered by element in the order of the structure's list, and are given only where an element's atoms differ by 0.05 e or more.", "A Bader charge is not an oxidation state: in a salt it's usually smaller, and in an alloy it also counts how the atoms share the space.", "Our own script averages the atoms' charges, and gives any maximum of the density on a bond between two like atoms of a non-metal or metalloid to those atoms.", "The remaining notes are on the crystal's structure and ground state.", "In a crystal of molecules, the gap in r²SCAN+rVV10 was typically 35 to 45% narrower than by G₀W₀ in our tests."], "structure": {"cell": {"a": 5.9, "b": 7.249, "c": 8.401, "beta": 97.09}, "sites": [["C", "2a", 0.0418, 0, 0.0034], ["C", "2a", 0.0869, 0.9372, 0.2977], ["C", "2a", 0.1177, 0.988, 0.8537], ["C", "2a", 0.1722, 0.9265, 0.1384], ["C", "2a", 0.3259, 0.9038, 0.8381], ["C", "2a", 0.3804, 0.8414, 0.1219], ["C", "2a", 0.4571, 0.8303, 0.9722], ["C", "2a", 0.4558, 0.1068, 0.4501], ["H", "2a", 0.0132, 0.042, 0.7487], ["H", "2a", 0.0986, 0.45, 0.7119], ["H", "2a", 0.1203, 0.5656, 0.984], ["H", "2a", 0.1423, 0.8222, 0.3763], ["H", "2a", 0.3858, 0.8947, 0.7215], ["H", "2a", 0.3822, 0.2625, 0.04], ["H", "2a", 0.4801, 0.7803, 0.2259], ["N", "2a", 0.3491, 0.5804, 0.5184], ["S", "2a", 0.1774, 0.1511, 0.4102]], "relaxed_in": "r²SCAN+rVV10", "starting_structure": "a measured one from the Crystallography Open Database"}, "values": {"mean_charges_e": {"C": 0.03, "H": 0.07, "N": -1.28, "S": 0.5}, "charges_of_unlike_sites_e": {"C1": -0.05, "C2": -0.09, "C3": -0.05, "C4": -0.01, "C5": -0.05, "C6": -0.05, "C7": -0.04, "C8": 0.61, "H1": 0.06, "H2": 0.1, "H3": 0.07, "H4": 0.1, "H5": 0.05, "H6": 0.07, "H7": 0.05}, "mean_basin_volumes_Å3": {"C": 10.9, "H": 6.3, "N": 21.4, "S": 24.9}}, "ground_state": {"method": "r²SCAN+rVV10", "program": "our DFT code", "energy_above_hull_meV_per_atom": 234, "magnetic_order": "none"}, "notes_on_the_results": {"notes": ["The remaining notes are on the crystal's structure and ground state.", "Its volume ends 6% smaller than in the measured structure from which it began. The calculation leaves out thermal and zero-point expansion."]}, "run_times": {"this_property": ["Our DFT code, r²SCAN+rVV10 single point with Bader charges (34 atoms, 120 k-points): 25 s on 16 vCPUs (Intel Xeon)."]}}